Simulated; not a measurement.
{"formula": "TlCuZrSeS2", "space_group": "Cmcm", "property": "spin–orbit splittings at the band edges", "method": {"name": "r²SCAN with spin–orbit coupling", "program": "dft", "known_error": "In our tests on 11 semiconductors with no atom heavier than tellurium, r²SCAN's split-off energies were typically 5% under the measured ones (in Carrier and Wei, arXiv:cond-mat/0403409), while its gaps are usually too narrow, and its spin splittings have had only one test against measurement (Sakano et al., arXiv:1205.3005)."}, "notes": ["The bands, and so the gap, were made self-consistent with spin–orbit coupling, with no atom moved.", "The crystal has an inversion, which with time reversal keeps every level twofold, so no band's spins are split.", "Coordinates of k are in the reciprocal axes of the conventional cell.", "The remaining notes are on the crystal's structure and ground state.", "r²SCAN puts Cu's and Ag's filled d levels too high, so such a compound's gap is typically 0.6 to 1.1 eV too narrow, and can close."], "values": {"r²SCAN_gap_without_the_coupling_eV": 0.66, "r²SCAN_gap_with_the_coupling_eV": 0.64, "valence_top_at": "zone-boundary point k = (0, 1, 0)", "conduction_bottom_at": "Γ", "valence_spin_splitting_meV": 0, "valence_spin_splitting_coefficient_α_eV_Å": 0, "conduction_spin_splitting_meV": 0, "conduction_spin_splitting_coefficient_α_eV_Å": 0}, "structure": {"cell": {"a": 3.766, "b": 14.552, "c": 10.05}, "sites": [["Tl", "4c", 0, 0.2427, 0.25], ["Cu", "4c", 0, 0.5355, 0.25], ["Zr", "4a", 0, 0, 0], ["Se", "4c", 0, 0.9279, 0.25], ["S", "8f", 0, 0.3836, 0.5566]], "relaxed_in": "r²SCAN", "starting_structure": "a calculated one from the Open Quantum Materials Database"}, "ground_state": {"method": "r²SCAN", "program": "dft", "energy_above_hull_meV_per_atom": 15, "magnetic_order": "none"}, "notes_on_the_results": {"notes": ["Without the coupling, neither edge is a threefold level that lies clear of the other bands, so no split-off energy is given."]}, "run_times": {"this_property": ["r²SCAN+SOC single point with band energies (12 atoms, 81 k-points, with a search for the band edges over many further k-points): 24 s on 16 vCPUs (Intel Xeon)."]}}